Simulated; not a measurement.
{"material": "amorphous SiO₂/largely crystalline HfO₂ with an oxide layer of 75% Ga and 25% Sn", "family": "dipole layers between amorphous silica and largely crystalline hafnia", "design": {"dopant": "Ga", "codopant": "Sn", "share": 25}, "added_cations_1e14_per_cm2": {"Ga": 5.44, "Sn": 1.81}, "method": "Learned potentials made this structure. NEP89 quenched the two films, and PET-MAD relaxed them, and then, with every mass set to 25 u, melted the middle of the stack at 5000 K, held it at 3200 K for 4.5 ps, cooled it to 1400 K in 9 ps and then to 100 K, and relaxed it. r²SCAN at 500 eV (PAW, Γ point, dipole correction) then relaxed it for up to 12 steps, towards 0.12 eV/Å. Atoms tagged 0 stayed where the potentials put them, and those tagged 2 moved as one body. The undoped stacks' and crystalline oxides' values were calculated beforehand in the DFT code, with the same PAW files. A threshold shift is the vacuum step of a blank, which is the same stack with a layer of HfO₂, less this stack's.", "check_against_measurements": "This method missed its check: for six elements, differences between mean shifts were 0.32 V off, where 0.25 was allowed and predicting no change gives 0.44. That supports a large change's direction, and not its size. The other quantities are unchecked. No measured shift was compared for Ga. No measured shift was compared for Sn.", "limits": "There is no silicon channel, gate metal or fixed charge, and the layer was put at the interface by hand. The potentials have no explicit long-range electrostatics. PET-MAD's energies favour large dipoles more than r²SCAN's do, so it probably exaggerates differences between layers. The slab's free faces can set its gap. The melt's height is fixed by an assumed volume for each oxide, which the added thickness mostly repeats.", "note": "This is one small glass. Its step scatters from glass to glass by 0.6 to 1.2 V, depending on the layer, so only the mean of many is a prediction. A state's shares are as the DFT code divides it among the atoms, and another division would give other shares.", "zero_of_the_shifts": "The blank only adds HfO₂ to HfO₂, which should shift nothing, yet its vacuum step lies 0.26 ± 0.05 V from that of the stack with no layer, for an unknown cause. So the zero of these shifts is unsure by about that much, and those from the blank were mostly more negative than the measured ones.", "threshold_shift_of_all_cells_V": {"mean": 0.078, "standard_error": 0.067, "cells": 119, "mean_from_the_stack_with_no_layer": 0.344}, "r2SCAN": {"vacuum_step_hafnia_less_silica_eV": -1.444, "slab_gap_eV": 2.806, "highest_filled_state_shares": {"Si": 0.0, "O": 0.96, "Hf": 0.03, "Ga": 0.01, "Sn": 0.0}, "lowest_empty_state_shares": {"Si": 0.05, "O": 0.58, "Hf": 0.04, "Ga": 0.04, "Sn": 0.28}, "threshold_shift_V": 0.052, "largest_force_left_eV_per_angstrom": 0.069, "dopants": {"Ga": {"effective_coordination_number": 4.57, "oxygen_bond_angstrom": 1.915, "share_of_its_oxygens_on_Si": 0.25, "share_of_its_oxygens_on_Hf": 0.71}, "Sn": {"effective_coordination_number": 4.26, "oxygen_bond_angstrom": 1.987, "share_of_its_oxygens_on_Si": 0.67, "share_of_its_oxygens_on_Hf": 0.22}}, "Si_O_Si_bridges": 41, "oxygens_on_one_Si": 14, "O_O_bonds": 0}, "structure_from_the_learned_potentials": {"cell_angstrom": [10.5, 10.5, 28.0], "elements": "Si O O O O O O O O O Si Si O Si O O O O O Si O O Si Si Si O O Si O O O O O Si Si Si Si O O O Si O Si O O Si O Si O O O O O O O Si Si O O Si O Si Si O O Si O O O O O Si Hf Hf O Hf Hf O O O Hf O Hf O O O O O O O O O O O Hf Hf O O O O O O O O O O O Hf O O O Hf O Hf Hf O Hf O O Hf O Hf Hf O O Hf O O Hf O O Hf Hf O Hf O O O Hf O Hf O O Hf Ga O Sn Ga O O Ga O O Ga O O O Ga O O O O Sn Ga O", "tags": "010010000000111110100001100110100011110101010110101010110010011000011110111212122212222222211122112221121221121212111212122211122111212111121221111111111111111111111", "positions_angstrom": [[1.001, 0.464, 6.026], [0.953, 9.173, 9.706], [0.733, 9.462, 5.4], [10.414, 1.648, 5.685], [2.729, 9.216, 11.691], [9.079, 9.995, 8.364], [3.467, 5.588, 7.239], [7.79, 6.24, 5.038], [2.524, 7.428, 5.413], [0.857, 7.606, 7.351], [3.625, 1.691, 6.49], [9.263, 5.832, 5.621], [2.798, 1.342, 12.805], [4.353, 9.499, 11.556], [10.389, 10.459, 12.508], [7.123, 0.401, 15.437], [7.197, 6.542, 11.461], [1.061, 4.887, 7.588], [5.122, 10.429, 12.675], [0.24, 6.236, 7.981], [2.949, 3.075, 6.977], [9.174, 3.035, 7.718], [0.988, 7.881, 5.749], [7.841, 5.119, 11.092], [2.87, 5.401, 10.706], [4.939, 6.402, 5.09], [7.831, 2.153, 5.66], [3.795, 1.955, 13.911], [10.49, 6.283, 9.562], [4.55, 7.909, 7.17], [5.162, 1.908, 10.068], [6.599, 3.22, 7.718], [0.977, 0.293, 7.632], [2.572, 4.368, 7.851], [9.628, 1.128, 11.686], [0.082, 10.359, 8.964], [0.178, 5.992, 11.156], [7.352, 8.945, 10.218], [10.41, 6.859, 5.028], [10.02, 2.546, 12.417], [3.802, 6.824, 6.205], [7.98, 2.345, 9.912], [9.294, 2.764, 6.094], [7.868, 4.823, 9.497], [5.089, 1.95, 5.822], [6.388, 7.708, 10.723], [2.957, 4.385, 9.427], [7.906, 3.385, 8.695], [3.459, 3.579, 14.273], [3.947, 0.714, 7.723], [5.22, 8.136, 11.742], [9.305, 6.053, 7.245], [10.214, 0.945, 10.161], [6.349, 5.993, 7.2], [1.45, 5.025, 11.424], [10.322, 2.931, 13.996], [7.565, 9.588, 8.694], [6.233, 4.165, 5.263], [2.677, 6.997, 10.255], [6.339, 5.727, 5.594], [6.504, 0.295, 8.468], [4.996, 0.661, 9.023], [1.725, 8.246, 10.803], [2.498, 0.951, 5.578], [7.126, 8.416, 7.675], [6.422, 2.822, 6.131], [9.533, 4.225, 5.369], [9.344, 5.257, 11.696], [5.646, 7.07, 9.448], [6.846, 4.002, 11.864], [4.494, 9.949, 10.001], [5.906, 7.376, 7.905], [1.428, 2.675, 18.869], [8.806, 4.599, 18.634], [7.943, 8.783, 13.687], [8.742, 7.031, 22.543], [5.217, 2.942, 18.813], [1.738, 8.285, 20.958], [1.073, 6.892, 17.532], [1.741, 0.31, 21.153], [3.49, 9.697, 21.442], [5.24, 8.285, 20.96], [10.01, 1.318, 16.37], [10.494, 5.881, 22.966], [3.49, 3.074, 22.913], [8.741, 5.558, 21.157], [10.491, 8.321, 22.915], [5.239, 3.035, 20.957], [6.986, 3.073, 22.913], [6.99, 8.324, 22.918], [3.492, 0.634, 22.967], [7.898, 0.983, 12.053], [3.36, 1.823, 18.822], [0.044, 9.225, 19.29], [3.491, 4.446, 21.442], [10.491, 9.696, 21.445], [5.314, 2.376, 13.285], [9.131, 6.659, 18.686], [10.491, 3.073, 22.911], [6.99, 0.634, 22.972], [1.741, 3.036, 20.957], [4.116, 5.179, 11.706], [6.925, 4.332, 19.255], [3.491, 5.883, 22.969], [5.0, 9.66, 17.318], [8.74, 8.285, 20.96], [5.242, 0.31, 21.153], [1.457, 0.127, 13.7], [3.517, 4.272, 19.331], [5.24, 5.56, 21.154], [1.332, 1.302, 17.27], [6.99, 9.696, 21.447], [5.95, 5.503, 14.555], [1.742, 7.03, 22.54], [6.402, 5.646, 16.469], [6.92, 1.62, 19.042], [6.631, 0.315, 17.389], [8.74, 0.309, 21.158], [3.547, 1.028, 15.228], [5.241, 1.781, 22.54], [10.361, 10.125, 15.27], [8.74, 1.782, 22.542], [5.24, 7.031, 22.543], [6.989, 5.884, 22.967], [0.156, 4.34, 19.362], [1.813, 7.744, 15.642], [5.218, 1.714, 17.192], [10.491, 0.634, 22.967], [1.742, 1.783, 22.54], [6.863, 9.321, 19.167], [0.928, 1.882, 14.67], [1.852, 8.362, 18.844], [6.989, 4.447, 21.442], [0.06, 1.496, 19.659], [10.492, 4.447, 21.441], [8.399, 5.281, 16.699], [9.202, 2.797, 17.756], [10.393, 7.284, 15.154], [8.728, 8.64, 18.732], [1.743, 5.561, 21.15], [3.271, 5.413, 17.718], [3.487, 8.324, 22.912], [8.74, 3.035, 20.958], [3.398, 0.521, 17.231], [2.032, 4.316, 15.238], [0.59, 7.481, 11.728], [5.166, 4.407, 13.165], [6.631, 2.204, 11.113], [8.767, 0.183, 17.772], [8.572, 8.222, 16.71], [5.025, 8.358, 18.775], [5.808, 7.077, 17.566], [5.016, 4.419, 17.225], [9.17, 8.762, 15.003], [0.506, 4.38, 14.256], [3.452, 9.578, 19.317], [3.463, 7.077, 18.795], [9.729, 6.683, 16.835], [1.919, 3.996, 17.09], [2.276, 9.19, 17.001], [2.869, 6.014, 15.649], [2.289, 8.937, 14.225], [6.914, 10.429, 13.561], [8.8, 1.601, 19.251], [9.108, 2.544, 14.989]]}, "structure_after_r2SCAN": {"cell_angstrom": [10.5, 10.5, 28.0], "elements": "Si O O O O O O O O O Si Si O Si O O O O O Si O O Si Si Si O O Si O O O O O Si Si Si Si O O O Si O Si O O Si O Si O O O O O O O Si Si O O Si O Si Si O O Si O O O O O Si Hf Hf O Hf Hf O O O Hf O Hf O O O O O O O O O O O Hf Hf O O O O O O O O O O O Hf O O O Hf O Hf Hf O Hf O O Hf O Hf Hf O O Hf O O Hf O O Hf Hf O Hf O O O Hf O Hf O O Hf Ga O Sn Ga O O Ga O O Ga O O O Ga O O O O Sn Ga O", "tags": "010010000000111110100001100110100011110101010110101010110010011000011110111212122212222222211122112221121221121212111212122211122111212111121221111111111111111111111", "positions_angstrom": [[1.001, 0.464, 6.026], [0.871, 9.167, 9.661], [0.733, 9.462, 5.4], [10.414, 1.648, 5.685], [2.685, 9.227, 11.526], [9.079, 9.995, 8.364], [3.467, 5.588, 7.239], [7.79, 6.24, 5.038], [2.524, 7.428, 5.413], [0.857, 7.606, 7.351], [3.625, 1.691, 6.49], [9.263, 5.832, 5.621], [2.669, 1.371, 12.434], [4.296, 9.488, 11.461], [10.25, 10.538, 12.285], [7.124, 0.337, 15.147], [7.19, 6.56, 11.436], [1.061, 4.887, 7.588], [4.973, 10.453, 12.608], [0.24, 6.236, 7.981], [2.949, 3.075, 6.977], [9.174, 3.035, 7.718], [0.988, 7.881, 5.749], [7.833, 5.144, 11.061], [2.838, 5.431, 10.637], [4.939, 6.402, 5.09], [7.831, 2.153, 5.66], [3.705, 1.91, 13.537], [10.462, 6.293, 9.553], [4.55, 7.909, 7.17], [5.109, 1.925, 10.006], [6.599, 3.22, 7.718], [0.977, 0.293, 7.632], [2.572, 4.368, 7.851], [9.482, 1.207, 11.457], [0.068, 10.378, 8.922], [0.158, 6.003, 11.146], [7.348, 8.959, 10.217], [10.41, 6.859, 5.028], [9.861, 2.634, 12.146], [3.802, 6.824, 6.205], [7.941, 2.354, 9.924], [9.294, 2.764, 6.094], [7.883, 4.83, 9.473], [5.089, 1.95, 5.822], [6.382, 7.724, 10.715], [2.949, 4.359, 9.419], [7.906, 3.385, 8.695], [3.379, 3.53, 13.962], [3.947, 0.714, 7.723], [5.211, 8.17, 11.728], [9.305, 6.053, 7.245], [10.213, 1.05, 9.997], [6.349, 5.993, 7.2], [1.445, 5.054, 11.401], [10.161, 2.958, 13.723], [7.565, 9.588, 8.694], [6.233, 4.165, 5.263], [2.615, 7.0, 10.128], [6.339, 5.727, 5.594], [6.504, 0.295, 8.468], [4.996, 0.664, 8.994], [1.676, 8.234, 10.703], [2.498, 0.951, 5.578], [7.126, 8.416, 7.675], [6.422, 2.822, 6.131], [9.533, 4.225, 5.369], [9.323, 5.292, 11.69], [5.635, 7.083, 9.446], [6.818, 4.048, 11.806], [4.524, 9.915, 9.925], [5.906, 7.376, 7.905], [1.298, 2.612, 18.463], [8.703, 4.528, 18.247], [7.842, 8.683, 13.332], [8.599, 6.983, 22.117], [5.063, 2.884, 18.388], [1.595, 8.237, 20.532], [0.962, 6.813, 17.123], [1.599, 0.263, 20.727], [3.348, 9.649, 21.016], [5.098, 8.237, 20.534], [9.848, 1.249, 16.017], [10.351, 5.833, 22.54], [3.348, 3.026, 22.487], [8.598, 5.511, 20.731], [10.348, 8.273, 22.489], [5.096, 2.987, 20.531], [6.844, 3.025, 22.486], [6.848, 8.276, 22.492], [3.349, 0.586, 22.541], [7.785, 0.979, 11.916], [3.231, 1.764, 18.425], [-0.096, 9.155, 18.868], [3.348, 4.398, 21.016], [10.348, 9.648, 21.019], [5.234, 2.39, 12.952], [9.026, 6.586, 18.281], [10.349, 3.025, 22.485], [6.847, 0.586, 22.545], [1.599, 2.988, 20.531], [4.109, 5.318, 11.61], [6.778, 4.325, 18.778], [3.349, 5.836, 22.543], [4.871, 9.576, 16.922], [8.597, 8.238, 20.534], [5.1, 0.262, 20.727], [1.367, 0.162, 13.414], [3.374, 4.214, 18.919], [5.097, 5.512, 20.728], [1.194, 1.221, 16.89], [6.848, 9.648, 21.021], [5.876, 5.553, 14.36], [1.6, 6.983, 22.114], [6.334, 5.572, 16.26], [6.778, 1.584, 18.656], [6.49, 0.242, 17.053], [8.597, 0.261, 20.732], [3.38, 0.974, 14.835], [5.099, 1.733, 22.114], [10.252, 10.059, 14.95], [8.598, 1.734, 22.116], [5.098, 6.983, 22.117], [6.846, 5.836, 22.541], [0.05, 4.291, 18.947], [1.703, 7.681, 15.232], [5.079, 1.632, 16.783], [10.349, 0.586, 22.541], [1.599, 1.735, 22.114], [6.729, 9.27, 18.776], [0.788, 1.91, 14.365], [1.701, 8.298, 18.421], [6.847, 4.399, 21.016], [-0.082, 1.452, 19.274], [10.349, 4.399, 21.015], [8.349, 5.178, 16.307], [9.074, 2.722, 17.382], [10.295, 7.221, 14.746], [8.593, 8.557, 18.33], [1.601, 5.513, 20.724], [3.137, 5.37, 17.328], [3.344, 8.276, 22.486], [8.597, 2.987, 20.532], [3.255, 0.448, 16.854], [1.917, 4.252, 14.887], [0.585, 7.495, 11.693], [5.096, 4.428, 13.017], [6.523, 2.255, 11.099], [8.629, 0.099, 17.43], [8.452, 8.125, 16.31], [4.869, 8.308, 18.412], [5.706, 7.013, 17.294], [4.86, 4.348, 16.827], [9.087, 8.685, 14.63], [0.344, 4.397, 14.009], [3.299, 9.534, 18.896], [3.32, 7.02, 18.42], [9.634, 6.592, 16.423], [1.794, 3.934, 16.723], [2.14, 9.121, 16.605], [2.775, 5.958, 15.25], [2.188, 8.953, 13.914], [6.838, 10.329, 13.307], [8.66, 1.526, 18.873], [8.941, 2.501, 14.668]]}, "run_times": ["melt and quench of 2 cells with the learned potential PET-MAD, 64 runs (165 atoms): 4,170 to 7,216 s each on 4 vCPUs (AMD EPYC).", "r²SCAN relaxation, 128 runs (165 atoms): 129 to 1,462 s each on 16 vCPUs (AMD EPYC, Intel Xeon).", "HSE06 single point, 4 runs (165 atoms): 573 to 1,313 s each on 16 vCPUs (AMD EPYC, Intel Xeon)."]}